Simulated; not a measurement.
{"formula": "VSb2O5", "space_group": "C2/c", "property": "electronic permittivity and Born charges", "method": {"name": "HSE06 perturbation theory, with the ions held, on the structure from r²SCAN+U (U = 1 eV on V), in its magnetic order and averaged over that order's domains", "program": "dft", "known_error": "In our tests of HSE06 on 15 magnetic insulators, beside four in which it gave no value or didn't finish, the electronic permittivity was typically 6% from the measured one, and no crystal's mean error was much over 10%, except in two compounds of Eu, whose values were 20 and 51% too high."}, "notes": ["The indices and the reflectance, at normal incidence, hold well below the gap and above the vibrations, and the polarisability is by Clausius and Mossotti's relation. A single permittivity is a mean over directions, and the single index and the reflectance follow from the mean electronic permittivity. The principal indices are listed lowest first, and the birefringence is their spread.", "Tensors have x along a and y in the plane of a and b, and a Born tensor is that of the atom at its site's listed position, with a row for each direction of the field. An element's sites are numbered in the structure's order.", "The structure's stability wasn't tested in HSE06.", "The values leave out spin–orbit coupling.", "The remaining notes are on the crystal's structure and ground state.", "r²SCAN+U can choose the wrong magnetic order, or give one to a crystal that really has none.", "A U can give moments to a compound with one d electron that really has none, as it does the metal SrVO₃, and VO₂, whose ions really pair."], "values": {"electronic_permittivity": 4.3, "refractive_index": 2.07, "principal_refractive_indices": [2.007, 2.098, 2.118], "birefringence": 0.111, "reflectance_below_the_gap": 0.122, "electronic_polarisability_Å3_per_formula_unit": 15.2, "electronic_permittivity_tensor": [[4.4, 0, 0], [0, 4.03, 0], [0, 0, 4.48]], "born_charges_e": [{"site": "V", "mean": 3.43, "tensor": [[3.31, 0, -0.1], [0, 3.49, 0], [-0.06, 0, 3.49]]}, {"site": "Sb", "mean": 3.61, "tensor": [[4.15, 0.69, 0.16], [0.33, 3.1, -0.04], [0.14, -0.34, 3.59]]}, {"site": "O1", "mean": -1.45, "tensor": [[-0.93, 0, 0.02], [0, -2.74, 0], [0.02, 0, -0.68]]}, {"site": "O2", "mean": -2.27, "tensor": [[-3.15, 0.79, -0.37], [0.55, -1.35, -0.2], [-0.2, -0.07, -2.29]]}, {"site": "O3", "mean": -2.34, "tensor": [[-2.19, -0.41, 0.25], [-0.56, -2.12, -0.8], [0.08, -1.7, -2.7]]}]}, "structure": {"cell": {"a": 18.068, "b": 4.887, "c": 5.511, "beta": 95.34}, "sites": [["V", "4e", 0, 0.1297, 0.25], ["Sb", "8f", 0.161, 0.2182, 0.6516], ["O", "4e", 0, 0.4563, 0.25], ["O", "8f", 0.0708, 0.0006, 0.0239], ["O", "8f", 0.2055, 0.09, 0.3528]], "relaxed_in": "r²SCAN+U (U = 1 eV on V)", "starting_structure": "a measured one from the Crystallography Open Database"}, "ground_state": {"method": "r²SCAN+U", "program": "dft", "energy_above_hull_meV_per_atom": 15, "magnetic_order": "antiferromagnetic"}, "run_times": {"this_property": ["HSE06 single point (32 atoms, 12 k-points, spin-polarised): 9.8 min on 16 vCPUs (AMD EPYC).", "HSE06 DFPT permittivity and Born charges with their ground state (32 atoms, 12 k-points, further k-points of its own for the field's response, spin-polarised): 7.3 min on 32 vCPUs (AMD EPYC).", "Together these used 6.5 vCPU-hours."]}}